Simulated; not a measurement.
{"formula": "Mg4TiNb3N8", "space_group": "R-3m", "property": "orbital make-up of the electronic states", "method": {"name": "r²SCAN, with Löwdin's projections of the states", "program": "our DFT code", "known_error": "In our tests on 61 crystals, our DFT code and VASP agreed within 0.05 eV on a centre and 1 point on a share nine times in ten, but another choice of orbitals often changes a share by 10 to 60% of itself, and typically moves a centre by 0.1 eV, or by 0.3 for an early metal's d and 0.7 for a metal's p."}, "notes": ["Our DFT code projects the states on free atoms' orbitals, made orthogonal by Löwdin's method, and our own script averages over energy, so counts and shares are approximate.", "A shell's centre is the mean energy of the middle 80% of its filled states, over all its element's atoms, and its marks are the means around their 10% and 90% points. Its count includes its share of the bonds, so a formally empty shell has one too.", "What a shell has below the lowest energy that is counted, as in the 2s bands of N, O and F, is left out, so its count can be short.", "Energies are from the Fermi level, and states are counted down to −12 eV. A shell may have gaps between its marks, so its centre is a mean and needn't be a level. Weight in a distant band can pull a mark far out, and the centre too.", "Densities of states are of both spins, and are converged to about 5%, except beside narrow peaks and in dips. Those at the Fermi level are averaged over about 0.1 eV, so beside a steep edge they take in its tail.", "The rest of the states lies in shells that aren't named, such as most elements' outer s, or in no orbital, as between the atoms. Most metals' empty p shells aren't projected on, so their neighbours' counts and shares take in part of that weight."], "values": {"filled_shells": {"Ti 3d": {"electrons_per_atom": 2.3, "centre_eV": -4.25, "lower_mark_eV": -6.6, "upper_mark_eV": -0.6}, "Nb 4d": {"electrons_per_atom": 3.2, "centre_eV": -4.8, "lower_mark_eV": -7.1, "upper_mark_eV": -0.6}, "N 2p": {"electrons_per_atom": 4.4, "centre_eV": -4.57, "lower_mark_eV": -6.8, "upper_mark_eV": -2.7}}, "states_at_the_fermi_level_per_eV_per_atom": 0.27, "mean_states_per_eV_per_atom_in_ranges_from_the_fermi_level": {"−1.5 to 0 eV": 0.13, "−0.3 to 0 eV": 0.25, "0 to 0.3 eV": 0.32, "0 to 1.5 eV": 0.39}, "shares_at_the_fermi_level_percent": {"Nb 4d": 52, "N 2p": 26, "Ti 3d": 16, "the rest": 6}, "states_at_the_fermi_level_per_eV_per_atom_of_its_element": {"Ti 3d": 0.7, "Nb 4d": 0.76, "N 2p": 0.14}}, "structure": {"cell": {"a": 6.092, "c": 15.351}, "sites": [["Mg", "3a", 0, 0, 0], ["Mg", "9e", 0.5, 0, 0], ["Ti", "3b", 0, 0, 0.5], ["Nb", "9d", 0.5, 0, 0.5], ["N", "6c", 0, 0, 0.2486], ["N", "18h", 0.1653, 0.8347, 0.5796]], "relaxed_in": "r²SCAN", "starting_structure": "a calculated one from the Alexandria database"}, "ground_state": {"method": "r²SCAN", "program": "our DFT code", "energy_above_hull_meV_per_atom": 67, "magnetic_order": "none"}, "notes_on_the_results": {"notes": ["Within 1.5 eV of the Fermi level the density of states, per eV and atom and averaged over about 0.1 eV, is highest (0.53) at +0.45 eV. Unaveraged, it is under 0.002, as in a gap or a very light band, from about −1.77 to −1.42 eV."]}, "run_times": {"this_property": ["Our DFT code, r²SCAN single point with density of states (16 atoms, 7×7×7 k-mesh, 13×13×13 k-mesh for the density of states): 22 s on 16 vCPUs (AMD EPYC)."]}}